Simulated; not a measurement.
{"formula": "CuAl2O4", "space_group": "Fd-3m", "property": "relaxed structure and ground state", "method": {"name": "optB88-vdW", "program": "VASP 6.6.1", "in_general": "The crystal is relaxed with density functional theory in VASP, a plane-wave PAW code, using optB88-vdW, a nonlocal van der Waals functional, with spin. DFT starts from a learned potential's guess (PET-MAD or PET-OMat) where that lies near the starting structure, and from the starting structure too where the guess goes far. A few collinear magnetic orders are tried wherever a moment survives, and the relaxation keeps the starting symmetry unless such an order lowers it. All this is at 0 K, for perfectly ordered crystals, without zero-point energy, spin–orbit coupling or a Hubbard U. VASP gives the energies, forces and stresses, and our own optimiser moves the atoms and the cell, with the stress corrected for the finite cutoff.", "caveats": ["The ground state's runs didn't search the filling of the open d or f shell, so a state of lower energy, perhaps with a gap, may have been missed.", "It is calculated as a normal spinel, with all the Cu on the tetrahedral sites. Real samples are partly inverted."]}, "caution": "Some of these results are doubtful; see the notes after them.", "structure": {"origin_choice": 2, "cell": {"a": 8.139}, "sites": [["Cu", "8a", 0.125, 0.125, 0.125], ["Al", "16d", 0.5, 0.5, 0.5], ["O", "32e", 0.2647, 0.2647, 0.2647]], "relaxed_in": "optB88-vdW", "starting_structure": "a calculated one from the Materials Project", "before_relaxation": {"space_group": "Fd-3m", "origin_choice": 2, "cell": {"a": 8.062}, "sites": [["Cu", "8a", 0.125, 0.125, 0.125], ["Al", "16d", 0.5, 0.5, 0.5], ["O", "32e", 0.2645, 0.2645, 0.2645]]}}, "values": {"volume_Å3_per_atom": 9.63, "density_g_per_cm3": 4.47, "formation_energy_eV_per_atom": -2.535, "band_gap_eV": 0.0, "magnetic_order": "ferromagnetic", "net_spin_moment_μB_per_formula_unit": 1.0, "largest_atomic_spin_moment_μB": 0.61}, "notes_on_the_results": {"notes": ["Relaxed CuAl₂O₄: space group Fd-3m, 14 atoms in the primitive cell, 9.63 Å³ per atom, 4.47 g/cm³", "Neighbours: Cu has 4 O at 1.97 Å [CuO₄ tetrahedron]. Al has 6 O at 1.92 Å [AlO₆ octahedron, angles 83 to 97°]. O has 3 Al at 1.92 Å and 1 Cu at 1.97 Å. The shortest Al–Al distance is 2.88 Å, Cu–Al 3.37 Å and Cu–Cu 3.52 Å.", "Formation energy: −2.535 eV per atom, from fcc Cu (space group Fm-3m), fcc Al (space group Fm-3m) and O₂ molecules.", "Magnetism: ferromagnetic, with a net moment of 1.00 μB per formula unit (μ₀M = 0.173 T). The moments within atomic spheres, whose radii are about 0.4 of each atom's shortest bond and so grow with it, are Cu 0.61, O 0.08 μB.", "This is the lowest state found from 21 collinear starts. On one structure close to the final one, rougher runs with fewer k-points give the states these energies in meV per Cu, by the share of Cu–Cu pairs that are opposed: parallel, 0; all at 3.52 Å and none at 5.75 Å, +16.4; 1/4 at 3.52 Å and half at 5.75 Å, +32; 3/4 at 3.52 Å and half at 5.75 Å, +40. With the full k-points, and relaxed only where that promised a gain, the best other state lies 20 meV per Cu higher. The list leaves out further states, from +44 up.", "The starting symmetry leaves electrons in a partly filled degenerate level, so strains that split it were tried too, and led to this state.", "That distortion strains the crystal by up to 0.7% and shifts atoms by up to 0.01 Å, which is averaged out in the structure above.", "Band gap (optB88-vdW): none, so it is a metal. The density of states at the Fermi level, averaged over about 0.1 eV, is 0.72 per eV per atom. Its spin polarisation is 100%, in favour of the minority spin. It is a half-metal: the majority spin has a gap of 3.68 eV, with the Fermi level 0.20 eV above the gap's lower edge."]}, "run_times": {"this_calculation": ["VASP, optB88-vdW single point, 20 runs (14 atoms): from 21 s (5×5×5 k-mesh, light settings) to 3.2 min (7×7×7 k-mesh, spin-polarised) on 16 vCPUs, summing to 21 min.", "VASP, optB88-vdW single point, 8 runs (spin-polarised, light settings): from 88 s (28 atoms, 64 k-points) to 6.8 min (56 atoms, 32 k-points) on 32 vCPUs, summing to 25 min.", "The learned potential PET-OMat, finite-difference Hessian to precondition DFT's relaxation, 3 runs (14 atoms): 11 s each on 4 vCPUs (AMD EPYC), summing to 33 s.", "VASP, optB88-vdW relaxation, 3 runs (14 atoms, spin-polarised): from 3.0 min (5×5×5 k-mesh, 3 steps) to 9.2 min (144 k-points, 5 steps) on 16 vCPUs, summing to 19 min.", "VASP, optB88-vdW single point with band energies (14 atoms, 7×7×7 k-mesh, bands at 104 k-points, spin-polarised): 3.6 min on 16 vCPUs (AMD EPYC).", "Together these used 25 vCPU-hours."]}}